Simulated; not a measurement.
{"formula": "La2Al2I", "space_group": "P6_3/mmc", "property": "surface energy and work function", "of": {"face": "(1 0 -1 0)", "termination": "Al2I, with 4 La at 1.27 Å beneath it as cut"}, "method": {"name": "r²SCAN+rVV10 on a slab", "program": "dft", "known_error": "In our r²SCAN tests, work functions were 0.2 eV too low on average and up to 0.7 (37 faces of 16 crystals), and five elements' mean surface energies within 21% of measurement; compounds' are untested."}, "notes": ["The surface stress is rough: in our test on one face of a metal, it went from 0.8 to 1.9 N/m with the mesh and the thickness.", "The cut breaks 10.3 La–Al (3.22 to 3.37 Å), 5.2 Al–Al (2.54 Å) and 5.2 La–I (3.43 Å) bonds per nm², for the two new faces together.", "The slab is bare and stoichiometric. A learned potential (PET-OMat) chose its cut and starting positions, from which r²SCAN+rVV10 relaxed it. A reconstruction may have been missed, and no other thickness was tried.", "The values leave out spin–orbit coupling."], "structure": {"cell": {"a": 4.382, "c": 17.66}, "sites": [["La", "4e", 0, 0, 0.1192], ["Al", "4f", "1/3", "2/3", 0.5064], ["I", "2c", "1/3", "2/3", 0.25]], "relaxed_in": "r²SCAN+rVV10", "starting_structure": "a measured one from the Crystallography Open Database", "slab": {"atoms": 30, "thickness_A": 11.4, "surface_cell": {"a": 4.38, "b": 17.66, "gamma": 90.0}}}, "values": {"surface_energy_J_per_m2": 1.15, "work_function_eV": 3.92, "tensile_surface_stress_averaged_over_directions_N_per_m": 0.9, "outer_atoms_move_out_from_slab_middle_A": {"Al": 0.05, "I": -0.09}}, "ground_state": {"method": "r²SCAN+rVV10", "program": "dft", "energy_above_hull_meV_per_atom": 0, "magnetic_order": "none"}, "notes_on_the_results": {"notes": ["Another cut of this face gives 1.22 J/m²."]}, "run_times": {"this_property": ["The learned potential PET-OMat, first guess at the structure, which DFT may not use (10 atoms): 10 s on 4 vCPUs (AMD EPYC).", "The learned potential PET-OMat, screening and relaxations of candidate slabs, 3 runs (at most 112 atoms): from 37 s (1 face) to 2.2 min (14 faces) on 16 vCPUs (AMD EPYC), summing to 3.5 min.", "r²SCAN+rVV10 relaxation in a fixed cell, 5 runs (cell with vacuum): from 1.8 min (10 atoms, 81 k-points, 3 steps) to 6.4 min (30 atoms, 18 k-points, 5 steps) on 16 vCPUs (Intel Xeon), summing to 20 min.", "r²SCAN+rVV10 single point, 9 runs: from 13 s (10 atoms, 676 k-points) to 2.6 min (30 atoms, 39 k-points, cell with vacuum) on 16 vCPUs, summing to 8.2 min.", "Together these used 8.4 vCPU-hours.", "These runs were for 5 cuts of its faces together."]}}